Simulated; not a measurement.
{"formula": "Ba2AgIn3", "space_group": "Cm", "property": "Bader charges", "method": {"name": "r²SCAN, with Bader's analysis of the density", "program": "our DFT code", "known_error": "In our tests on over 100 crystals, our DFT code's and VASP's mean charges of an element differed by 0.01 e in the median, and by about 0.3 e at most, in perchlorates, where our DFT code's match a calculation with all the electrons."}, "notes": ["Sites are numbered by element in the order of the structure's list, and are given only where an element's atoms differ by 0.05 e or more.", "A Bader charge is not an oxidation state: in a salt it's usually smaller, and in an alloy it also counts how the atoms share the space.", "Our own script averages the atoms' charges, and gives any maximum of the density on a bond between two like atoms of a non-metal or metalloid to those atoms.", "Electrons between the atoms, as in an electride, count as an atom's unless the density has a maximum there."], "caution": "The crystal's structure or ground state is in some doubt; see the notes after the results.", "structure": {"cell": {"a": 12, "b": 5.118, "c": 8.471, "beta": 132.93}, "sites": [["Ba", "2a", 0, 0, 0], ["Ba", "2a", 0.0942, 0, 0.6003], ["Ag", "2a", 0.3826, 0, 0.5792], ["In", "2a", 0.3874, 0, 0.2008], ["In", "2a", 0.7058, 0, 0.0212], ["In", "2a", 0.7192, 0, 0.4045]], "relaxed_in": "r²SCAN", "starting_structure": "a calculated one from the Alexandria database"}, "values": {"mean_charges_e": {"Ba": 1.19, "Ag": -0.72, "In": -0.56}, "charges_of_unlike_sites_e": {"In1": -0.59, "In2": -0.6, "In3": -0.47}, "mean_basin_volumes_Å3": {"Ba": 29.8, "Ag": 30.3, "In": 33.5}}, "ground_state": {"method": "r²SCAN", "program": "our DFT code", "energy_above_hull_meV_per_atom": 32, "magnetic_order": "ferromagnetic", "kind_of_order_is_decided_in_this_method": false}, "notes_on_the_results": {"notes": ["The remaining notes are on the crystal's structure and ground state.", "The magnetic order is undecided, since a rougher run with opposed spins, which are slight within the atomic spheres, ended near or below parallel spins and wasn't followed up. DFT often gives a metal weak moments that the real one lacks, so this one's may not be real."]}, "run_times": {"this_property": ["Our DFT code, r²SCAN single point with Bader charges (6 atoms, 500 k-points, spin-polarised): 73 s on 16 vCPUs (AMD EPYC)."]}}